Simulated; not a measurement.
{"formula": "NiRh14Ir", "space_group": "Amm2", "property": "magnetic ground state among collinear orders", "method": {"name": "r²SCAN", "program": "dft", "known_error": "On metals of V to Ni other than oxides and halides in our tests, it told rightly whether a magnet has a net moment or is an antiferromagnet in 82 of 96, made strong magnets' net moments 14% too large on average, and gave moments to 13 of 22 that have no magnetic order. Its competing phases and elements may have used any of our builds. Put on one zero, their energies agreed within 0.13 meV per atom in nine of ten, but about one magnetic run in fifty ended in another state."}, "notes": ["The moments are spins alone, and a site's is that within a sphere whose radius is about 0.4 of its atom's shortest bond.", "A label such as Rh3 counts that element's sites, in the structure's order.", "The values with spin–orbit coupling rest on a further run, with no atom moved and the spins started along c. All the others leave it out.", "Plain r²SCAN's moments in the antiferromagnetic metals that we tested were about right where the measured ones are large, but 1 to 2 μB too high where those are about 2 μB or less. Plain r²SCAN also gives moments, small or large, to many metals that have no magnetic order."], "caution": "Some of these results are doubtful; see the notes after them.", "values": {"magnetic_order": "antiferromagnetic", "kind_of_order_is_decided_in_this_method": true, "net_moment_μB_per_formula_unit": 0.0, "site_moments_μB": {"Ni": [1.03, -1.03], "Rh3": [0.14, -0.14], "Rh4": [0.28, -0.28], "Rh5": [0.35, -0.35], "Rh7": [0.26, -0.26], "Ir": [0.25, -0.25]}, "with_spin_orbit": {"sizes_of_spin_moments_μB": {"Ni": 1.01, "Rh": {"from": 0.0, "to": 0.33}, "Ir": 0.23}}, "without_it_on_the_same_k_points": {"sizes_of_spin_moments_μB": {"Ni": 1.03, "Rh": {"from": 0.0, "to": 0.34}, "Ir": 0.25}}, "list_of_orders": [{"order": "the ground state's order (spins opposed in none of the Ni–Ni pairs at 5.36 Å and all at 8.75 Å)", "energy_meV_per_magnetic_atom": -39}, {"order": "parallel spins", "energy_meV_per_magnetic_atom": 0}, {"order": "spins opposed in 2/3 of the Ni–Ni pairs at 5.36 Å and none at 8.75 Å", "energy_meV_per_magnetic_atom": 27}, {"order": "spins opposed in 2/3 of the Ni–Ni pairs at 5.36 Å and all at 8.75 Å", "energy_meV_per_magnetic_atom": 37}]}, "structure": {"cell": {"a": 8.746, "b": 5.362, "c": 9.299}, "sites": [["Ni", "2a", 0, 0, 0], ["Rh", "2b", 0.5, 0, 0.1664], ["Rh", "2b", 0.5, 0, 0.6669], ["Rh", "4c", 0.2486, 0, 0.3336], ["Rh", "4c", 0.2489, 0, 0.8336], ["Rh", "4d", 0, 0.249, 0.2504], ["Rh", "4e", 0.5, 0.2497, 0.9167], ["Rh", "8f", 0.2469, 0.2496, 0.0825], ["Ir", "2a", 0, 0, 0.4987]], "relaxed_in": "r²SCAN", "starting_structure": "a calculated one from the Alexandria database"}, "ground_state": {"method": "r²SCAN", "program": "dft", "energy_above_hull_meV_per_atom": 32}, "notes_on_the_results": {"notes": ["By their coarse meshes of k-points, the list's energies can be several meV off.", "Spins are parallel out to 5.37 Å, and opposed in all of the Ni–Ni pairs at 8.75 Å and in none at 9.29 Å. The spins form alternating (100) layers, 8.7 Å apart.", "This is the lowest state found from eight collinear starts. The list's distances and energies, per Ni, are from rougher runs with fewer k-points, on the structure relaxed from parallel spins. With the two compared states relaxed and with the full k-points, this state lies 39 meV per Ni below parallel spins. The list leaves out further states, from +50 up."]}}